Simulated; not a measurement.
{"formula": "ScAgSn", "space_group": "P-62m", "property": "plasma frequency and Fermi velocity", "method": {"name": "r²SCAN", "program": "The DFT code and BoltzTraP2 26.3.1", "known_error": "In our tests on 28 metals, its plasma frequencies missed the measured ones by 13% in the median and were mostly too high, most of all in the magnets Fe and FeSn, at 1.7 and 2.6 times the measured."}, "notes": ["BoltzTraP2 interpolated the bands from 96 irreducible k-points. The sums over the Fermi surface are at 300 K, without spin–orbit coupling. The plasma frequency is Drude's, unscreened. All electrons are taken to have one mean free path λ, which isn't calculated. Correlations that make electrons heavier are left out.", "The remaining notes are on the crystal's structure and ground state.", "A real form can lie above another if it is made at high pressure or temperature. DFT can also misrank two forms, as r²SCAN puts rutile above anatase, and hcp Co above bcc."], "caution": "The crystal's structure or ground state is in some doubt; see the notes after the results.", "structure": {"cell": {"a": 7.152, "c": 4.328}, "sites": [["Sc", "3f", 0.4316, 0, 0], ["Ag", "3g", 0.7524, 0, 0.5], ["Sn", "1a", 0, 0, 0], ["Sn", "2d", "1/3", "2/3", 0.5]], "relaxed_in": "r²SCAN", "starting_structure": "a calculated one from the Materials Project"}, "values": {"plasma_frequency_eV": 1.58, "rms_fermi_velocity_1e5_m_per_s": 3.34, "resistivity_times_mean_free_path_1e-16_ohm_m2": 67.8, "lowest_plasma_frequency_eV": 1.32, "highest_plasma_frequency_eV": 2.0, "resistivity_times_mean_free_path_along_best_axis_1e-16_ohm_m2": 44.6, "resistivity_times_mean_free_path_along_worst_axis_1e-16_ohm_m2": 91.4}, "ground_state": {"method": "r²SCAN", "program": "dft", "energy_above_hull_meV_per_atom": 8, "magnetic_order": "none"}, "notes_on_the_results": {"notes": ["The plasma frequency is 1.32 eV in the ab plane and 2.00 along c, with a root mean square of 1.58. On their own k-mesh, these sums have 0.18 states per eV and atom at the Fermi level.", "The resistivity times λ is 91.4 × 10⁻¹⁶ Ω m² in the ab plane and 44.6 along c, with a harmonic mean of 67.8.", "The remaining notes are on the crystal's structure and ground state.", "The crystal lies 8 meV per atom above another structure of this formula, one built by analogy with a form of LuAgSn, in space group P6_3mc."]}, "run_times": {"this_property": ["r²SCAN single point with band energies, 2 runs (9 atoms, 324 k-points): 37 s (bands at 48 k-points) and 50 s (bands at 96 k-points) on 4 vCPUs (Intel Xeon).", "r²SCAN single point with band energies (9 atoms, 324 k-points, bands at 320 k-points): 16 s on 16 vCPUs (AMD EPYC).", "BoltzTraP2, band interpolation and Boltzmann transport, 2 runs (9 atoms): 2 s (5 bands, 48 irreducible k-points) and 3 s (6 bands, 96 irreducible k-points) on 4 vCPUs (Intel Xeon).", "Together these used 10 vCPU-minutes."]}}